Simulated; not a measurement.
{"material": "amorphous Nb₀.₈Y₀.₂O₂.₃ on GaN", "family": "amorphous insulators on GaN and silicon carbide", "design": {"channel": "GaN", "host": "Nb", "guest": "Y", "share": 0.2, "nitrogen": 0}, "what": "one periodic stack of amorphous Nb₀.₈Y₀.₂O₂.₃ and GaN(0001), with two interfaces", "formula": "Ga120Nb24Y6H18N120O78", "method": "Quenched from the melt with the learned potential PET-MAD, and partly relaxed in r²SCAN with the channel's inner planes held. The barriers use this stack's line-up, HSE06 edges for the channel, and dielectric-dependent PBE0 edges for the vibrating glass. The channel is two mirrored halves, whose backs are capped with hydrogen and face each other across a gap.", "check_against_measurements": {"summary": "Barriers for holes were compared with 18 photoemission values from three groups, mostly of simple oxides on GaN. A change of insulator within one group's values was 0.63 eV off, against 1.03 eV for predicting no change, but among the metal oxides alone it was hardly better than predicting no change. Barriers for electrons failed the same check (1.6 eV off, no better than no change), and oxynitrides, the interface's own dipole and the other properties are unchecked.", "properties": {"barrier for holes": {"bar": "missed, with an error in a change of 0.63 eV, where 0.5 was allowed and predicting no change gives 1.03", "least_change_taken_as_resolved": "0.65 eV"}}, "failed": {"barrier for electrons": "an error in a change of 1.63 eV, against a bar of 0.50 and 1.60 for predicting no change"}}, "known_limit": "Against 12 measured cases on GaN and SiC, ten of this method's conduction edges were within about 0.8 eV, as often high as low. MgO's was about 3 eV too low, and that of an oxide of Al and Ti 1.5 eV too high. So a change in the barrier for electrons between insulators was no better than predicting none.", "caveats": ["By our own rule, a cell is partly crystallised if its cations' strongest Bragg peak is over half a perfect crystal's. Glassy ones have 0.15 to 0.4 of it, and some lie between.", "The hybrid's gaps of these glasses can miss those of real films by about 2 eV either way. Silica's is 9.9 eV against a measured 8.9 (Afanas'ev and Stesmans, 2000), and MgO's barriers on GaN are 2.3 eV for holes and 0.1 for electrons, against a measured 1.2 and 2.8 (Supardan and colleagues, 2019)."], "quench_ps": 13.8, "partly_crystallised": false, "strongest_bragg_peak_of_the_cations": 0.279, "barriers_ev": {"electrons": 0.661, "holes": 1.488}, "r2scan_gap_at_one_k_point_ev": 2.282, "largest_force_left_ev_angstrom": 0.266, "structure_from_learned_potential": {"lattice_angstrom": [[9.567, 5.524, 0.0], [-9.567, 5.524, 0.0], [0.0, 0.0, 49.414]], "sites_fractional": [["Ga", 0.003, 0.5012, 0.5662], ["Ga", 0.171, 0.8308, 0.5699], ["Ga", 0.0032, 0.9996, 0.5654], ["Ga", 0.1668, 0.328, 0.5697], ["Ga", 0.3333, 0.6593, 0.5686], ["Ga", 0.3368, 0.1653, 0.5669], ["Ga", 0.503, 0.5008, 0.5666], ["Ga", 0.6682, 0.8383, 0.5681], ["Ga", 0.4997, 0.0002, 0.5698], ["Ga", 0.6689, 0.3356, 0.5663], ["Ga", 0.8356, 0.6695, 0.5671], ["Ga", 0.836, 0.1696, 0.5669], ["N", 0.1701, 0.6648, 0.5546], ["N", 0.3356, 0.9986, 0.555], ["N", 0.1721, 0.1674, 0.5544], ["N", 0.3321, 0.4933, 0.5549], ["N", 0.4986, 0.8332, 0.5559], ["N", 0.5022, 0.3333, 0.554], ["N", 0.6681, 0.6722, 0.5548], ["N", 0.8349, 0.0021, 0.5543], ["N", 0.666, 0.1658, 0.555], ["N", 0.8347, 0.5017, 0.5542], ["N", 0.005, 0.8324, 0.555], ["N", 0.004, 0.3328, 0.5549], ["Ga", 0.1677, 0.6671, 0.5156], ["Ga", 0.3336, 0.9992, 0.5157], ["Ga", 0.1682, 0.1679, 0.5152], ["Ga", 0.3325, 0.4989, 0.5156], ["Ga", 0.4994, 0.8334, 0.516], ["Ga", 0.4999, 0.3331, 0.5149], ["Ga", 0.6668, 0.6678, 0.5153], ["Ga", 0.833, 0.0, 0.515], ["Ga", 0.6657, 0.1657, 0.5154], ["Ga", 0.8335, 0.5003, 0.5149], ["Ga", 0.0015, 0.8329, 0.5155], ["Ga", 0.0012, 0.3332, 0.5154], ["N", 0.0, 0.5, 0.5023], ["N", 0.1667, 0.8333, 0.5023], ["N", 0.0, 0.0, 0.5023], ["N", 0.1667, 0.3333, 0.5023], ["N", 0.3333, 0.6667, 0.5023], ["N", 0.3333, 0.1667, 0.5023], ["N", 0.5, 0.5, 0.5023], ["N", 0.6667, 0.8333, 0.5023], ["N", 0.5, 0.0, 0.5023], ["N", 0.6667, 0.3333, 0.5023], ["N", 0.8333, 0.6667, 0.5023], ["N", 0.8333, 0.1667, 0.5023], ["Ga", 0.0, 0.5, 0.4627], ["Ga", 0.1667, 0.8333, 0.4627], ["Ga", 0.0, 0.0, 0.4627], ["Ga", 0.1667, 0.3333, 0.4627], ["Ga", 0.3333, 0.6667, 0.4627], ["Ga", 0.3333, 0.1667, 0.4627], ["Ga", 0.5, 0.5, 0.4627], ["Ga", 0.6667, 0.8333, 0.4627], ["Ga", 0.5, 0.0, 0.4627], ["Ga", 0.6667, 0.3333, 0.4627], ["Ga", 0.8333, 0.6667, 0.4627], ["Ga", 0.8333, 0.1667, 0.4627], ["N", 0.1667, 0.6667, 0.4497], ["N", 0.3333, 1.0, 0.4497], ["N", 0.1667, 0.1667, 0.4497], ["N", 0.3333, 0.5, 0.4497], ["N", 0.5, 0.8333, 0.4497], ["N", 0.5, 0.3333, 0.4497], ["N", 0.6667, 0.6667, 0.4497], ["N", 0.8333, 1.0, 0.4497], ["N", 0.6667, 0.1667, 0.4497], ["N", 0.8333, 0.5, 0.4497], ["N", 0.0, 0.8333, 0.4497], ["N", 1.0, 0.3333, 0.4497], ["Ga", 0.1667, 0.6667, 0.4101], ["Ga", 0.3333, 1.0, 0.4101], ["Ga", 0.1667, 0.1667, 0.4101], ["Ga", 0.3333, 0.5, 0.4101], ["Ga", 0.5, 0.8333, 0.4101], ["Ga", 0.5, 0.3333, 0.4101], ["Ga", 0.6667, 0.6667, 0.4101], ["Ga", 0.8333, 1.0, 0.4101], ["Ga", 0.6667, 0.1667, 0.4101], ["Ga", 0.8333, 0.5, 0.4101], ["Ga", 0.0, 0.8333, 0.4101], ["Ga", 1.0, 0.3333, 0.4101], ["N", 0.0, 0.5, 0.3972], ["N", 0.1667, 0.8333, 0.3972], ["N", 0.0, 0.0, 0.3972], ["N", 0.1667, 0.3333, 0.3972], ["N", 0.3333, 0.6667, 0.3972], ["N", 0.3333, 0.1667, 0.3972], ["N", 0.5, 0.5, 0.3972], ["N", 0.6667, 0.8333, 0.3972], ["N", 0.5, 0.0, 0.3972], ["N", 0.6667, 0.3333, 0.3972], ["N", 0.8333, 0.6667, 0.3972], ["N", 0.8333, 0.1667, 0.3972], ["Ga", 0.0, 0.5, 0.3576], ["Ga", 0.1667, 0.8333, 0.3576], ["Ga", 0.0, 0.0, 0.3576], ["Ga", 0.1667, 0.3333, 0.3576], ["Ga", 0.3333, 0.6667, 0.3576], ["Ga", 0.3333, 0.1667, 0.3576], ["Ga", 0.5, 0.5, 0.3576], ["Ga", 0.6667, 0.8333, 0.3576], ["Ga", 0.5, 0.0, 0.3576], ["Ga", 0.6667, 0.3333, 0.3576], ["Ga", 0.8333, 0.6667, 0.3576], ["Ga", 0.8333, 0.1667, 0.3576], ["N", 0.1667, 0.6667, 0.3446], ["N", 0.3333, 1.0, 0.3446], ["N", 0.1667, 0.1667, 0.3446], ["N", 0.3333, 0.5, 0.3446], ["N", 0.5, 0.8333, 0.3446], ["N", 0.5, 0.3333, 0.3446], ["N", 0.6667, 0.6667, 0.3446], ["N", 0.8333, 1.0, 0.3446], ["N", 0.6667, 0.1667, 0.3446], ["N", 0.8333, 0.5, 0.3446], ["N", 0.0, 0.8333, 0.3446], ["N", 1.0, 0.3333, 0.3446], ["H", 0.3333, 1.0, 0.324], ["H", 0.1667, 0.1667, 0.324], ["H", 0.3333, 0.5, 0.324], ["H", 0.5, 0.8333, 0.324], ["H", 0.6667, 0.6667, 0.324], ["H", 0.6667, 0.1667, 0.324], ["H", 0.8333, 0.5, 0.324], ["H", 0.0, 0.8333, 0.324], ["H", 1.0, 0.3333, 0.324], ["Ga", 0.0013, 0.5013, 0.0008], ["Ga", 0.1671, 0.8339, 0.0001], ["Ga", 0.0013, 0.0045, 0.0002], ["Ga", 0.1673, 0.3358, 0.0018], ["Ga", 0.3334, 0.6695, 0.0013], ["Ga", 0.3316, 0.1698, 0.0009], ["Ga", 0.4988, 0.5056, 0.0004], ["Ga", 0.664, 0.836, 0.9994], ["Ga", 0.5002, 0.0005, 0.0002], ["Ga", 0.665, 0.3367, 0.0009], ["Ga", 0.8339, 0.6691, 0.9994], ["Ga", 0.8344, 0.1743, 0.9985], ["N", 0.1665, 0.6683, 0.0137], ["N", 0.3327, 0.0024, 0.0123], ["N", 0.1664, 0.1685, 0.0142], ["N", 0.3337, 0.5031, 0.014], ["N", 0.4998, 0.835, 0.0141], ["N", 0.4979, 0.3374, 0.0137], ["N", 0.6687, 0.6707, 0.0121], ["N", 0.8322, 0.0047, 0.0114], ["N", 0.6663, 0.1697, 0.0125], ["N", 0.8334, 0.5026, 0.013], ["N", 0.9998, 0.8364, 0.0125], ["N", 0.9998, 0.3353, 0.0136], ["Ga", 0.1668, 0.6668, 0.0528], ["Ga", 0.3333, 0.0002, 0.0522], ["Ga", 0.1668, 0.1668, 0.053], ["Ga", 0.3336, 0.5005, 0.0529], ["Ga", 0.5002, 0.8334, 0.0528], ["Ga", 0.4996, 0.3339, 0.0527], ["Ga", 0.6671, 0.6673, 0.0521], ["Ga", 0.8331, 0.0009, 0.0517], ["Ga", 0.6669, 0.1669, 0.0522], ["Ga", 0.8334, 0.5005, 0.0524], ["Ga", 0.0, 0.8338, 0.0522], ["Ga", 0.9997, 0.3333, 0.0527], ["N", 0.0, 0.5, 0.0655], ["N", 0.1667, 0.8333, 0.0655], ["N", 0.0, 0.0, 0.0655], ["N", 0.1667, 0.3333, 0.0655], ["N", 0.3333, 0.6667, 0.0655], ["N", 0.3333, 0.1667, 0.0655], ["N", 0.5, 0.5, 0.0655], ["N", 0.6667, 0.8333, 0.0655], ["N", 0.5, 0.0, 0.0655], ["N", 0.6667, 0.3333, 0.0655], ["N", 0.8333, 0.6667, 0.0655], ["N", 0.8333, 0.1667, 0.0655], ["Ga", 0.0, 0.5, 0.1051], ["Ga", 0.1667, 0.8333, 0.1051], ["Ga", 0.0, 0.0, 0.1051], ["Ga", 0.1667, 0.3333, 0.1051], ["Ga", 0.3333, 0.6667, 0.1051], ["Ga", 0.3333, 0.1667, 0.1051], ["Ga", 0.5, 0.5, 0.1051], ["Ga", 0.6667, 0.8333, 0.1051], ["Ga", 0.5, 0.0, 0.1051], ["Ga", 0.6667, 0.3333, 0.1051], ["Ga", 0.8333, 0.6667, 0.1051], ["Ga", 0.8333, 0.1667, 0.1051], ["N", 0.1667, 0.6667, 0.1181], ["N", 0.3333, 1.0, 0.1181], ["N", 0.1667, 0.1667, 0.1181], ["N", 0.3333, 0.5, 0.1181], ["N", 0.5, 0.8333, 0.1181], ["N", 0.5, 0.3333, 0.1181], ["N", 0.6667, 0.6667, 0.1181], ["N", 0.8333, 1.0, 0.1181], ["N", 0.6667, 0.1667, 0.1181], ["N", 0.8333, 0.5, 0.1181], ["N", 0.0, 0.8333, 0.1181], ["N", 1.0, 0.3333, 0.1181], ["Ga", 0.1667, 0.6667, 0.1577], ["Ga", 0.3333, 1.0, 0.1577], ["Ga", 0.1667, 0.1667, 0.1577], ["Ga", 0.3333, 0.5, 0.1577], ["Ga", 0.5, 0.8333, 0.1577], ["Ga", 0.5, 0.3333, 0.1577], ["Ga", 0.6667, 0.6667, 0.1577], ["Ga", 0.8333, 1.0, 0.1577], ["Ga", 0.6667, 0.1667, 0.1577], ["Ga", 0.8333, 0.5, 0.1577], ["Ga", 0.0, 0.8333, 0.1577], ["Ga", 1.0, 0.3333, 0.1577], ["N", 0.0, 0.5, 0.1706], ["N", 0.1667, 0.8333, 0.1706], ["N", 0.0, 0.0, 0.1706], ["N", 0.1667, 0.3333, 0.1706], ["N", 0.3333, 0.6667, 0.1706], ["N", 0.3333, 0.1667, 0.1706], ["N", 0.5, 0.5, 0.1706], ["N", 0.6667, 0.8333, 0.1706], ["N", 0.5, 0.0, 0.1706], ["N", 0.6667, 0.3333, 0.1706], ["N", 0.8333, 0.6667, 0.1706], ["N", 0.8333, 0.1667, 0.1706], ["Ga", 0.0, 0.5, 0.2102], ["Ga", 0.1667, 0.8333, 0.2102], ["Ga", 0.0, 0.0, 0.2102], ["Ga", 0.1667, 0.3333, 0.2102], ["Ga", 0.3333, 0.6667, 0.2102], ["Ga", 0.3333, 0.1667, 0.2102], ["Ga", 0.5, 0.5, 0.2102], ["Ga", 0.6667, 0.8333, 0.2102], ["Ga", 0.5, 0.0, 0.2102], ["Ga", 0.6667, 0.3333, 0.2102], ["Ga", 0.8333, 0.6667, 0.2102], ["Ga", 0.8333, 0.1667, 0.2102], ["N", 0.1667, 0.6667, 0.2232], ["N", 0.3333, 1.0, 0.2232], ["N", 0.1667, 0.1667, 0.2232], ["N", 0.3333, 0.5, 0.2232], ["N", 0.5, 0.8333, 0.2232], ["N", 0.5, 0.3333, 0.2232], ["N", 0.6667, 0.6667, 0.2232], ["N", 0.8333, 1.0, 0.2232], ["N", 0.6667, 0.1667, 0.2232], ["N", 0.8333, 0.5, 0.2232], ["N", 0.0, 0.8333, 0.2232], ["N", 1.0, 0.3333, 0.2232], ["H", 0.3333, 1.0, 0.2438], ["H", 0.1667, 0.1667, 0.2438], ["H", 0.3333, 0.5, 0.2438], ["H", 0.5, 0.8333, 0.2438], ["H", 0.6667, 0.6667, 0.2438], ["H", 0.6667, 0.1667, 0.2438], ["H", 0.8333, 0.5, 0.2438], ["H", 0.0, 0.8333, 0.2438], ["H", 1.0, 0.3333, 0.2438], ["O", 0.4847, 0.242, 0.7224], ["O", 0.2603, 0.0184, 0.8168], ["Nb", 0.082, 0.4276, 0.7373], ["Nb", 0.3585, 0.7724, 0.7476], ["O", 0.4912, 0.8221, 0.7718], ["Nb", 0.4888, 0.3476, 0.9456], ["O", 0.8556, 0.6725, 0.9614], ["O", 0.6542, 0.1477, 0.6994], ["O", 0.1453, 0.576, 0.7072], ["O", 0.2616, 0.8638, 0.7645], ["O", 0.6299, 0.6511, 0.648], ["Y", 0.3386, 0.7929, 0.6292], ["O", 0.8253, 0.0864, 0.8624], ["O", 0.8256, 0.1916, 0.6046], ["O", 0.3032, 0.614, 0.6593], ["O", 0.9999, 0.5077, 0.9634], ["O", 0.6809, 0.8958, 0.6048], ["O", 0.371, 0.1649, 0.6043], ["O", 0.5015, 0.9768, 0.9639], ["Nb", 0.6655, 0.287, 0.7239], ["O", 0.7483, 0.0468, 0.7977], ["O", 0.3686, 0.9076, 0.9186], ["O", 0.1382, 0.4828, 0.9223], ["O", 0.8975, 0.539, 0.8564], ["O", 0.4509, 0.3046, 0.834], ["Nb", 0.7079, 0.0326, 0.629], ["O", 0.8481, 0.2268, 0.9622], ["Nb", 0.8857, 0.538, 0.821], ["Nb", 0.5679, 0.5089, 0.8357], ["Y", 0.5485, 0.8682, 0.8181], ["O", 0.0266, 0.7044, 0.8059], ["O", 0.8823, 0.0804, 0.6464], ["O", 0.6105, 0.206, 0.8648], ["Nb", 0.1405, 0.1809, 0.9391], ["O", 0.1942, 0.3785, 0.7178], ["O", 0.4186, 0.9169, 0.7182], ["O", 0.2839, 0.8575, 0.6697], ["Nb", 0.9958, 0.6635, 0.9434], ["Nb", 0.142, 0.9076, 0.6763], ["O", 0.317, 0.3591, 0.9241], ["O", 0.3105, 0.0028, 0.8683], ["O", 0.6479, 0.9639, 0.9133], ["Y", 0.9389, 0.5281, 0.6878], ["O", 0.5161, 0.0153, 0.6088], ["Nb", 0.2201, 0.8525, 0.8015], ["Nb", 0.4862, 0.9979, 0.6847], ["O", 0.9944, 0.7461, 0.688], ["O", 0.6682, 0.3422, 0.6048], ["Nb", 0.6819, 0.0684, 0.8796], ["O", 0.2166, 0.2598, 0.6553], ["Nb", 0.3086, 0.5226, 0.9367], ["O", 0.8735, 0.368, 0.8107], ["O", 0.8128, 0.6686, 0.6037], ["O", 0.428, 0.6895, 0.7197], ["Nb", 0.4455, 0.1281, 0.841], ["Nb", 0.0656, 0.132, 0.6325], ["Nb", 0.3119, 0.559, 0.6946], ["O", 0.1754, 0.3423, 0.9647], ["Y", 0.3651, 0.2609, 0.6873], ["O", 0.4319, 0.116, 0.6649], ["Nb", 0.9359, 0.3381, 0.9324], ["O", 0.6402, 0.8312, 0.9624], ["O", 0.9768, 0.3962, 0.6574], ["O", 0.6345, 0.3493, 0.9646], ["O", 0.41, 0.4738, 0.683], ["O", 0.9067, 0.3767, 0.7231], ["O", 0.6463, 0.5394, 0.8679], ["O", 0.1474, 0.7982, 0.9634], ["O", 0.2024, 0.0465, 0.7007], ["O", 0.3318, 0.1924, 0.963], ["O", 0.9846, 0.2825, 0.7663], ["Nb", 0.2398, 0.9371, 0.9034], ["O", 0.6842, 0.1946, 0.6437], ["O", 0.5401, 0.931, 0.8587], ["O", 0.5289, 0.6458, 0.8267], ["O", 0.7354, 0.4549, 0.7075], ["O", 0.5453, 0.3383, 0.9117], ["O", 0.8122, 0.4988, 0.6476], ["O", 0.5556, 0.9229, 0.6585], ["O", 0.5157, 0.3568, 0.6465], ["O", 0.3183, 0.7854, 0.8177], ["O", 0.0095, 0.0272, 0.6015], ["O", 0.0931, 0.9846, 0.6474], ["O", 0.4376, 0.6749, 0.9172], ["Nb", 0.5141, 0.2055, 0.6282], ["Y", 0.7337, 0.4071, 0.889], ["O", 0.0667, 0.7722, 0.9092], ["O", 0.4882, 0.5063, 0.9622], ["O", 0.7191, 0.5351, 0.8121], ["O", 0.3434, 0.6665, 0.9641], ["Nb", 0.5201, 0.8558, 0.9399], ["Nb", 0.8157, 0.2195, 0.7849], ["Nb", 0.6794, 0.5516, 0.6286], ["O", 0.8963, 0.4964, 0.9199], ["O", 0.6957, 0.2417, 0.7614], ["O", 0.2023, 0.0738, 0.9169], ["O", 0.9835, 0.4848, 0.603], ["Nb", 0.8628, 0.3731, 0.6295], ["O", 0.3482, 0.6356, 0.605], ["O", 0.2027, 0.82, 0.6051], ["O", 0.0109, 0.211, 0.9216], ["Y", 0.3538, 0.4732, 0.6333], ["O", 0.0307, 0.0431, 0.9637], ["O", 0.5168, 0.4941, 0.6035], ["O", 0.524, 0.0782, 0.8149], ["O", 0.7965, 0.2517, 0.9052], ["O", 0.2029, 0.5877, 0.7589], ["O", 0.164, 0.3063, 0.6076]]}, "structure_after_r2scan": {"lattice_angstrom": [[9.567, 5.524, 0.0], [-9.567, 5.524, 0.0], [0.0, 0.0, 49.414]], "sites_fractional": [["Ga", 0.0006, 0.499, 0.5669], ["Ga", 0.1678, 0.8286, 0.5695], ["Ga", 0.0016, 0.9975, 0.5651], ["Ga", 0.1629, 0.3254, 0.5698], ["Ga", 0.3315, 0.6565, 0.5685], ["Ga", 0.3348, 0.1632, 0.5666], ["Ga", 0.4992, 0.4972, 0.5664], ["Ga", 0.666, 0.836, 0.568], ["Ga", 0.4972, 0.9978, 0.5694], ["Ga", 0.6665, 0.3333, 0.5666], ["Ga", 0.8318, 0.6673, 0.5675], ["Ga", 0.8331, 0.1678, 0.567], ["N", 0.1678, 0.6622, 0.5548], ["N", 0.333, 0.996, 0.5548], ["N", 0.1699, 0.1659, 0.5544], ["N", 0.329, 0.4904, 0.5548], ["N", 0.4966, 0.831, 0.5558], ["N", 0.5007, 0.3312, 0.5539], ["N", 0.6644, 0.6692, 0.5548], ["N", 0.8334, 0.0007, 0.5546], ["N", 0.6639, 0.1641, 0.555], ["N", 0.8329, 0.5002, 0.5547], ["N", 0.0012, 0.8294, 0.555], ["N", 0.0012, 0.3311, 0.555], ["Ga", 0.1673, 0.6665, 0.5156], ["Ga", 0.3334, 0.9989, 0.5156], ["Ga", 0.168, 0.168, 0.5152], ["Ga", 0.332, 0.4985, 0.5155], ["Ga", 0.4991, 0.8332, 0.516], ["Ga", 0.5, 0.3329, 0.5148], ["Ga", 0.6664, 0.6675, 0.5153], ["Ga", 0.8328, 0.0001, 0.5151], ["Ga", 0.6655, 0.1657, 0.5154], ["Ga", 0.8334, 0.5002, 0.5152], ["Ga", 0.0009, 0.8322, 0.5154], ["Ga", 0.001, 0.3333, 0.5155], ["N", 0.0, 0.5, 0.5023], ["N", 0.1667, 0.8333, 0.5023], ["N", 0.0, 0.0, 0.5023], ["N", 0.1667, 0.3333, 0.5023], ["N", 0.3333, 0.6667, 0.5023], ["N", 0.3333, 0.1667, 0.5023], ["N", 0.5, 0.5, 0.5023], ["N", 0.6667, 0.8333, 0.5023], ["N", 0.5, 0.0, 0.5023], ["N", 0.6667, 0.3333, 0.5023], ["N", 0.8333, 0.6667, 0.5023], ["N", 0.8333, 0.1667, 0.5023], ["Ga", 0.0, 0.5, 0.4627], ["Ga", 0.1667, 0.8333, 0.4627], ["Ga", 0.0, 0.0, 0.4627], ["Ga", 0.1667, 0.3333, 0.4627], ["Ga", 0.3333, 0.6667, 0.4627], ["Ga", 0.3333, 0.1667, 0.4627], ["Ga", 0.5, 0.5, 0.4627], ["Ga", 0.6667, 0.8333, 0.4627], ["Ga", 0.5, 0.0, 0.4627], ["Ga", 0.6667, 0.3333, 0.4627], ["Ga", 0.8333, 0.6667, 0.4627], ["Ga", 0.8333, 0.1667, 0.4627], ["N", 0.1667, 0.6667, 0.4497], ["N", 0.3333, 1.0, 0.4497], ["N", 0.1667, 0.1667, 0.4497], ["N", 0.3333, 0.5, 0.4497], ["N", 0.5, 0.8333, 0.4497], ["N", 0.5, 0.3333, 0.4497], ["N", 0.6667, 0.6667, 0.4497], ["N", 0.8333, 1.0, 0.4497], ["N", 0.6667, 0.1667, 0.4497], ["N", 0.8333, 0.5, 0.4497], ["N", 0.0, 0.8333, 0.4497], ["N", 1.0, 0.3333, 0.4497], ["Ga", 0.1667, 0.6667, 0.4101], ["Ga", 0.3333, 1.0, 0.4101], ["Ga", 0.1667, 0.1667, 0.4101], ["Ga", 0.3333, 0.5, 0.4101], ["Ga", 0.5, 0.8333, 0.4101], ["Ga", 0.5, 0.3333, 0.4101], ["Ga", 0.6667, 0.6667, 0.4101], ["Ga", 0.8333, 1.0, 0.4101], ["Ga", 0.6667, 0.1667, 0.4101], ["Ga", 0.8333, 0.5, 0.4101], ["Ga", 0.0, 0.8333, 0.4101], ["Ga", 1.0, 0.3333, 0.4101], ["N", 0.0, 0.5, 0.3972], ["N", 0.1667, 0.8333, 0.3972], ["N", 0.0, 0.0, 0.3972], ["N", 0.1667, 0.3333, 0.3972], ["N", 0.3333, 0.6667, 0.3972], ["N", 0.3333, 0.1667, 0.3972], ["N", 0.5, 0.5, 0.3972], ["N", 0.6667, 0.8333, 0.3972], ["N", 0.5, 0.0, 0.3972], ["N", 0.6667, 0.3333, 0.3972], ["N", 0.8333, 0.6667, 0.3972], ["N", 0.8333, 0.1667, 0.3972], ["Ga", 0.0, 0.5, 0.3576], ["Ga", 0.1667, 0.8333, 0.3576], ["Ga", 0.0, 0.0, 0.3576], ["Ga", 0.1667, 0.3333, 0.3576], ["Ga", 0.3333, 0.6667, 0.3576], ["Ga", 0.3333, 0.1667, 0.3576], ["Ga", 0.5, 0.5, 0.3576], ["Ga", 0.6667, 0.8333, 0.3576], ["Ga", 0.5, 0.0, 0.3576], ["Ga", 0.6667, 0.3333, 0.3576], ["Ga", 0.8333, 0.6667, 0.3576], ["Ga", 0.8333, 0.1667, 0.3576], ["N", 0.1667, 0.6667, 0.3446], ["N", 0.3333, 1.0, 0.3446], ["N", 0.1667, 0.1667, 0.3446], ["N", 0.3333, 0.5, 0.3446], ["N", 0.5, 0.8333, 0.3446], ["N", 0.5, 0.3333, 0.3446], ["N", 0.6667, 0.6667, 0.3446], ["N", 0.8333, 1.0, 0.3446], ["N", 0.6667, 0.1667, 0.3446], ["N", 0.8333, 0.5, 0.3446], ["N", 0.0, 0.8333, 0.3446], ["N", 1.0, 0.3333, 0.3446], ["H", 0.3333, 1.0, 0.324], ["H", 0.1667, 0.1667, 0.324], ["H", 0.3333, 0.5, 0.324], ["H", 0.5, 0.8333, 0.324], ["H", 0.6667, 0.6667, 0.324], ["H", 0.6667, 0.1667, 0.324], ["H", 0.8333, 0.5, 0.324], ["H", 0.0, 0.8333, 0.324], ["H", 1.0, 0.3333, 0.324], ["Ga", 0.003, 0.5012, 0.0009], ["Ga", 0.1679, 0.8337, 0.0001], ["Ga", 0.0024, 0.0046, 0.0003], ["Ga", 0.1682, 0.3356, 0.0016], ["Ga", 0.3344, 0.6697, 0.001], ["Ga", 0.3323, 0.1697, 0.0011], ["Ga", 0.4997, 0.5055, 0.0006], ["Ga", 0.6657, 0.8365, 0.9989], ["Ga", 0.501, 0.0004, 0.9999], ["Ga", 0.666, 0.3366, 0.0011], ["Ga", 0.836, 0.6689, 0.9992], ["Ga", 0.8357, 0.1743, 0.9986], ["N", 0.1682, 0.6685, 0.0137], ["N", 0.334, 0.0023, 0.0122], ["N", 0.1674, 0.1689, 0.0142], ["N", 0.3344, 0.5035, 0.0138], ["N", 0.5013, 0.835, 0.0137], ["N", 0.4988, 0.3375, 0.0137], ["N", 0.6704, 0.6712, 0.0118], ["N", 0.8332, 0.0046, 0.0114], ["N", 0.6672, 0.1693, 0.0124], ["N", 0.835, 0.5026, 0.0129], ["N", 0.0008, 0.8363, 0.0125], ["N", 0.0011, 0.3351, 0.0136], ["Ga", 0.1671, 0.6668, 0.0528], ["Ga", 0.3335, 0.0001, 0.0522], ["Ga", 0.1668, 0.167, 0.053], ["Ga", 0.3335, 0.5005, 0.0529], ["Ga", 0.5003, 0.8334, 0.0526], ["Ga", 0.4996, 0.334, 0.0528], ["Ga", 0.6675, 0.6676, 0.052], ["Ga", 0.833, 0.0008, 0.0517], ["Ga", 0.6669, 0.1668, 0.0522], ["Ga", 0.8337, 0.5006, 0.0524], ["Ga", 0.0, 0.8336, 0.0522], ["Ga", 0.9999, 0.3333, 0.0527], ["N", 0.0, 0.5, 0.0655], ["N", 0.1667, 0.8333, 0.0655], ["N", 0.0, 0.0, 0.0655], ["N", 0.1667, 0.3333, 0.0655], ["N", 0.3333, 0.6667, 0.0655], ["N", 0.3333, 0.1667, 0.0655], ["N", 0.5, 0.5, 0.0655], ["N", 0.6667, 0.8333, 0.0655], ["N", 0.5, 0.0, 0.0655], ["N", 0.6667, 0.3333, 0.0655], ["N", 0.8333, 0.6667, 0.0655], ["N", 0.8333, 0.1667, 0.0655], ["Ga", 0.0, 0.5, 0.1051], ["Ga", 0.1667, 0.8333, 0.1051], ["Ga", 0.0, 0.0, 0.1051], ["Ga", 0.1667, 0.3333, 0.1051], ["Ga", 0.3333, 0.6667, 0.1051], ["Ga", 0.3333, 0.1667, 0.1051], ["Ga", 0.5, 0.5, 0.1051], ["Ga", 0.6667, 0.8333, 0.1051], ["Ga", 0.5, 0.0, 0.1051], ["Ga", 0.6667, 0.3333, 0.1051], ["Ga", 0.8333, 0.6667, 0.1051], ["Ga", 0.8333, 0.1667, 0.1051], ["N", 0.1667, 0.6667, 0.1181], ["N", 0.3333, 1.0, 0.1181], ["N", 0.1667, 0.1667, 0.1181], ["N", 0.3333, 0.5, 0.1181], ["N", 0.5, 0.8333, 0.1181], ["N", 0.5, 0.3333, 0.1181], ["N", 0.6667, 0.6667, 0.1181], ["N", 0.8333, 1.0, 0.1181], ["N", 0.6667, 0.1667, 0.1181], ["N", 0.8333, 0.5, 0.1181], ["N", 0.0, 0.8333, 0.1181], ["N", 1.0, 0.3333, 0.1181], ["Ga", 0.1667, 0.6667, 0.1577], ["Ga", 0.3333, 1.0, 0.1577], ["Ga", 0.1667, 0.1667, 0.1577], ["Ga", 0.3333, 0.5, 0.1577], ["Ga", 0.5, 0.8333, 0.1577], ["Ga", 0.5, 0.3333, 0.1577], ["Ga", 0.6667, 0.6667, 0.1577], ["Ga", 0.8333, 1.0, 0.1577], ["Ga", 0.6667, 0.1667, 0.1577], ["Ga", 0.8333, 0.5, 0.1577], ["Ga", 0.0, 0.8333, 0.1577], ["Ga", 1.0, 0.3333, 0.1577], ["N", 0.0, 0.5, 0.1706], ["N", 0.1667, 0.8333, 0.1706], ["N", 0.0, 0.0, 0.1706], ["N", 0.1667, 0.3333, 0.1706], ["N", 0.3333, 0.6667, 0.1706], ["N", 0.3333, 0.1667, 0.1706], ["N", 0.5, 0.5, 0.1706], ["N", 0.6667, 0.8333, 0.1706], ["N", 0.5, 0.0, 0.1706], ["N", 0.6667, 0.3333, 0.1706], ["N", 0.8333, 0.6667, 0.1706], ["N", 0.8333, 0.1667, 0.1706], ["Ga", 0.0, 0.5, 0.2102], ["Ga", 0.1667, 0.8333, 0.2102], ["Ga", 0.0, 0.0, 0.2102], ["Ga", 0.1667, 0.3333, 0.2102], ["Ga", 0.3333, 0.6667, 0.2102], ["Ga", 0.3333, 0.1667, 0.2102], ["Ga", 0.5, 0.5, 0.2102], ["Ga", 0.6667, 0.8333, 0.2102], ["Ga", 0.5, 0.0, 0.2102], ["Ga", 0.6667, 0.3333, 0.2102], ["Ga", 0.8333, 0.6667, 0.2102], ["Ga", 0.8333, 0.1667, 0.2102], ["N", 0.1667, 0.6667, 0.2232], ["N", 0.3333, 1.0, 0.2232], ["N", 0.1667, 0.1667, 0.2232], ["N", 0.3333, 0.5, 0.2232], ["N", 0.5, 0.8333, 0.2232], ["N", 0.5, 0.3333, 0.2232], ["N", 0.6667, 0.6667, 0.2232], ["N", 0.8333, 1.0, 0.2232], ["N", 0.6667, 0.1667, 0.2232], ["N", 0.8333, 0.5, 0.2232], ["N", 0.0, 0.8333, 0.2232], ["N", 1.0, 0.3333, 0.2232], ["H", 0.3333, 1.0, 0.2438], ["H", 0.1667, 0.1667, 0.2438], ["H", 0.3333, 0.5, 0.2438], ["H", 0.5, 0.8333, 0.2438], ["H", 0.6667, 0.6667, 0.2438], ["H", 0.6667, 0.1667, 0.2438], ["H", 0.8333, 0.5, 0.2438], ["H", 0.0, 0.8333, 0.2438], ["H", 1.0, 0.3333, 0.2438], ["O", 0.4597, 0.2238, 0.7264], ["O", 0.3198, 0.0113, 0.8136], ["Nb", 0.0312, 0.3997, 0.7401], ["Nb", 0.3336, 0.7273, 0.7471], ["O", 0.4684, 0.7759, 0.7714], ["Nb", 0.4907, 0.3465, 0.946], ["O", 0.8594, 0.6671, 0.9613], ["O", 0.6176, 0.1144, 0.7001], ["O", 0.1104, 0.5637, 0.7093], ["O", 0.2423, 0.8253, 0.7645], ["O", 0.5992, 0.6264, 0.6483], ["Y", 0.32, 0.7785, 0.6288], ["O", 0.8159, 0.0711, 0.862], ["O", 0.8189, 0.1861, 0.6046], ["O", 0.2676, 0.5913, 0.659], ["O", 0.01, 0.5069, 0.9636], ["O", 0.6764, 0.8913, 0.6047], ["O", 0.3667, 0.1595, 0.6037], ["O", 0.5021, 0.9757, 0.9635], ["Nb", 0.6365, 0.2606, 0.7228], ["O", 0.7131, 0.0142, 0.7977], ["O", 0.3674, 0.9001, 0.9178], ["O", 0.1421, 0.4776, 0.922], ["O", 0.8935, 0.5058, 0.8558], ["O", 0.4536, 0.2895, 0.8395], ["Nb", 0.7014, 0.0272, 0.6289], ["O", 0.8516, 0.2222, 0.9621], ["Nb", 0.8832, 0.5298, 0.8207], ["Nb", 0.5642, 0.4905, 0.8381], ["Y", 0.5347, 0.8244, 0.8167], ["O", 0.0259, 0.7119, 0.8104], ["O", 0.8727, 0.0737, 0.6464], ["O", 0.6162, 0.2082, 0.8692], ["Nb", 0.1444, 0.175, 0.9391], ["O", 0.1193, 0.3411, 0.7161], ["O", 0.3947, 0.8703, 0.7174], ["O", 0.258, 0.8404, 0.6695], ["Nb", 0.0017, 0.6606, 0.9435], ["Nb", 0.1193, 0.8958, 0.6775], ["O", 0.3199, 0.3554, 0.9241], ["O", 0.3136, 0.0007, 0.868], ["O", 0.633, 0.9495, 0.9103], ["Y", 0.9046, 0.5206, 0.6891], ["O", 0.5102, 0.0111, 0.6083], ["Nb", 0.2195, 0.8298, 0.8015], ["Nb", 0.4561, 0.962, 0.6844], ["O", 0.974, 0.7414, 0.6928], ["O", 0.6641, 0.337, 0.6051], ["Nb", 0.681, 0.0693, 0.8794], ["O", 0.2182, 0.2307, 0.6522], ["Nb", 0.3119, 0.5177, 0.9368], ["O", 0.884, 0.3819, 0.8042], ["O", 0.7962, 0.6626, 0.6037], ["O", 0.3825, 0.6315, 0.7199], ["Nb", 0.475, 0.1226, 0.8406], ["Nb", 0.0563, 0.1205, 0.632], ["Nb", 0.2509, 0.5196, 0.6939], ["O", 0.1763, 0.3398, 0.9645], ["Y", 0.3789, 0.2559, 0.6861], ["O", 0.4215, 0.0951, 0.6627], ["Nb", 0.9423, 0.3326, 0.9324], ["O", 0.6429, 0.834, 0.9617], ["O", 0.9591, 0.3911, 0.6598], ["O", 0.6358, 0.3463, 0.9648], ["O", 0.3536, 0.4359, 0.6828], ["O", 0.8611, 0.3896, 0.7281], ["O", 0.6573, 0.5387, 0.8688], ["O", 0.1503, 0.7968, 0.9636], ["O", 0.2046, 0.0436, 0.6998], ["O", 0.332, 0.1905, 0.9633], ["O", 0.9302, 0.2533, 0.7653], ["Nb", 0.241, 0.9328, 0.9022], ["O", 0.6803, 0.1889, 0.6439], ["O", 0.5358, 0.9701, 0.8498], ["O", 0.5174, 0.624, 0.8289], ["O", 0.6768, 0.4017, 0.6982], ["O", 0.5497, 0.3426, 0.9124], ["O", 0.805, 0.499, 0.6466], ["O", 0.5371, 0.906, 0.6575], ["O", 0.5108, 0.3451, 0.6464], ["O", 0.3087, 0.7505, 0.8168], ["O", 0.0123, 0.0145, 0.6015], ["O", 0.053, 0.9578, 0.6497], ["O", 0.4396, 0.6692, 0.9172], ["Nb", 0.5055, 0.1909, 0.6278], ["Y", 0.741, 0.4077, 0.8903], ["O", 0.068, 0.7653, 0.909], ["O", 0.4885, 0.5051, 0.9625], ["O", 0.7104, 0.5193, 0.8134], ["O", 0.3474, 0.6681, 0.9637], ["Nb", 0.5156, 0.8504, 0.94], ["Nb", 0.7594, 0.1895, 0.7878], ["Nb", 0.6634, 0.54, 0.6281], ["O", 0.9021, 0.4885, 0.9206], ["O", 0.6545, 0.1895, 0.7593], ["O", 0.2034, 0.0693, 0.9168], ["O", 0.9809, 0.4792, 0.6039], ["Nb", 0.8549, 0.3695, 0.6301], ["O", 0.3417, 0.6294, 0.605], ["O", 0.1919, 0.8159, 0.6049], ["O", 0.016, 0.2055, 0.9211], ["Y", 0.3416, 0.4619, 0.6337], ["O", 0.0326, 0.0394, 0.9639], ["O", 0.5011, 0.4787, 0.6032], ["O", 0.6118, 0.1845, 0.8137], ["O", 0.8029, 0.2427, 0.9047], ["O", 0.174, 0.55, 0.7606], ["O", 0.1499, 0.2985, 0.6076]]}, "definitions": "The barrier for holes is the channel's valence edge less the insulator's, and that for electrons is the insulator's conduction edge less the channel's. By our own rule, the glass's valence edge passes over one filled level for every 20 anions, which in oxides usually puts it 0.2 to 0.7 eV under the highest, and with nitrogen can put it further. Its conduction edge passes over up to as many empty levels that are spread over fewer than ten atoms.", "run_times": ["r²SCAN and HSE06 on the channel's crystal (4 atoms): 11 s on 16 vCPUs (Intel Xeon).", "melt, quench and vibrations of the glass with PET-MAD, 6 runs (99 atoms): 2,454 to 2,585 s each on 4 vCPUs (AMD EPYC).", "r²SCAN relaxation of the glass in the DFT code, 6 runs (99 atoms): 217 to 1,347 s each on 16 vCPUs (AMD EPYC, Intel Xeon).", "levels of the glass in the DFT code, once with HSE06 and twice with dielectric-dependent PBE0, 6 runs (99 atoms): 314 to 1,065 s each on 16 vCPUs (AMD EPYC, Intel Xeon).", "melt and quench of the insulator on the channel with PET-MAD, 10 runs (276 atoms): 580 to 2,749 s each on 16 vCPUs (AMD EPYC, Intel Xeon).", "r²SCAN relaxation of the stack in the DFT code, 10 runs (366 atoms): 575 to 932 s each on 16 vCPUs (Intel Xeon)."]}